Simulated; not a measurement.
{"formula": "CaAu2F12", "space_group": "P-4m2", "property": "Bader charges", "method": {"name": "r²SCAN+rVV10, with Bader's analysis of the density", "program": "our DFT code", "known_error": "In our tests on over 100 crystals, our DFT code's and VASP's mean charges of an element differed by 0.01 e in the median, and by about 0.3 e at most, in perchlorates, where our DFT code's match a calculation with all the electrons."}, "notes": ["Sites are numbered by element in the order of the structure's list, and are given only where an element's atoms differ by 0.05 e or more.", "A Bader charge is not an oxidation state: in a salt it's usually smaller, and in an alloy it also counts how the atoms share the space.", "Our own script averages the atoms' charges, and gives any maximum of the density on a bond between two like atoms of a non-metal or metalloid to those atoms.", "The values leave out spin–orbit coupling.", "The remaining notes are on the crystal's structure and ground state.", "A real form can lie above another if it is made at high pressure or temperature. DFT can also misrank two forms, as r²SCAN puts rutile above anatase, and hcp Co above bcc.", "In our tests on compounds of Rh, Ir, Pd, Pt or Au with oxygen or a halogen, the gap in r²SCAN+rVV10 was typically 30 to 50% narrower than HSE06's, which may itself be too wide."], "structure": {"cell": {"a": 6.015, "c": 6.465}, "sites": [["Ca", "1a", 0, 0, 0], ["Au", "2g", 0, 0.5, 0.2391], ["F", "2g", 0, 0.5, 0.5316], ["F", "2g", 0, 0.5, 0.9435], ["F", "8l", 0.2066, 0.2579, 0.2282]], "relaxed_in": "r²SCAN+rVV10", "starting_structure": "a calculated one from the Materials Project"}, "values": {"mean_charges_e": {"Ca": 1.74, "Au": 2.18, "F": -0.51}, "charges_of_unlike_sites_e": {"F1": -0.46, "F2": -0.51, "F3": -0.52}, "mean_basin_volumes_Å3": {"Ca": 12.3, "Au": 11.6, "F": 14.5}}, "ground_state": {"method": "r²SCAN+rVV10", "program": "our DFT code", "energy_above_hull_meV_per_atom": 34, "magnetic_order": "none"}, "notes_on_the_results": {"notes": ["The basins leave out 10% of the cell, where the density is under 0.001 electrons per bohr³.", "The remaining notes are on the crystal's structure and ground state.", "The crystal lies 34 meV per atom above another structure of this formula, one built by analogy in space group C2."]}, "run_times": {"this_property": ["Our DFT code, r²SCAN+rVV10 single point with Bader charges (15 atoms, 144 k-points): 25 s on 4 vCPUs (AMD EPYC)."]}}